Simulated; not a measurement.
{"formula": "LiGd(CO3)2", "space_group": "C2/c", "property": "band gap", "method": {"name": "HSE06, without phonons or spin–orbit coupling", "program": "dft", "known_error": "In our tests on 19 crystals other than halides to which it gave over 6 eV, HSE06 missed the measured gap, mostly an edge of absorption, by 0.65 eV on average, and was usually too narrow."}, "notes": ["The least direct gap is taken within one spin.", "HSE06 with spin–orbit coupling isn't set up here for magnets.", "Coordinates of k are in the reciprocal axes of the conventional cell.", "The remaining notes are on the crystal's structure and ground state.", "r²SCAN can choose the wrong magnetic order, or give one to a crystal that really has none."], "caution": "The crystal's structure or ground state is in some doubt; see the notes after the results.", "values": {"band_gap_eV": 6.66, "gap_type": "indirect", "valence_top_at": "zone-boundary point k = (1, 0, 0)", "conduction_bottom_at": "Γ", "least_direct_gap_eV": 6.93, "least_direct_gap_at": "Γ", "band_gap_with_spin_orbit_eV": null}, "structure": {"cell": {"a": 9.823, "b": 7.668, "c": 6.73, "beta": 124.21}, "sites": [["Li", "4e", 0, 0.2463, 0.25], ["Gd", "4e", 0, 0.8049, 0.25], ["C", "8f", 0.2297, 0.4476, 0.6298], ["O", "8f", 0.1192, 0.3317, 0.5616], ["O", "8f", 0.1196, 0.0779, 0.1908], ["O", "8f", 0.2004, 0.4067, 0.0203]], "relaxed_in": "r²SCAN", "starting_structure": "a guess, made by putting other elements into another crystal's structure, and relaxing or resizing it with learned potentials"}, "ground_state": {"method": "r²SCAN", "program": "dft", "energy_above_hull_meV_per_atom": 0, "band_gap_eV": 4.1, "magnetic_order": "ferromagnetic", "kind_of_order_is_decided_in_this_method": false}, "notes_on_the_results": {"notes": ["Both edges belong to the majority spin.", "The remaining notes are on the crystal's structure and ground state.", "The magnetic order is undecided, since the lowest states are too close to rank with confidence.", "The gap depends on the order: in r²SCAN and on the same k-points, another state, with opposed spins and no net moment, has a gap that is 0.10 eV wider."]}, "run_times": {"this_property": ["HSE06 single point with band energies (20 atoms, 3×3×3 k-mesh, bands at 5 k-points, spin-polarised): 31 s on 16 vCPUs (Intel Xeon)."]}}